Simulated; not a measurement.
{"formula": "YPO4", "space_group": "I4_1/amd", "property": "an insulator's quasiparticle gap, as photoemission measures it", "method": {"name": "a repeat of G₀W₀, starting from the crystal as relaxed in r²SCAN", "program": "VASP 6.6.1", "settings": {"start": "r²SCAN"}, "as_run": ["G₀W₀ was repeated only on a coarser k-mesh and with the smaller bases, with no estimate of the repeat's own error. The corrections for finer meshes and for the largest basis are our DFT code's in both results, and are unchecked."], "by_quantity": ["band gap, least direct gap: G₀W₀ from r²SCAN"], "the_first_calculation_in_general": "One step of many-body perturbation theory corrects a starting functional's band edges for screened exchange and correlation. Excitons, phonons and spin–orbit coupling, which usually lower absorption edges, are left out. Started from r²SCAN it averaged 0.1 eV above 24 simple solids' measured gaps, and started from HSE06 0.3, scattering by 0.2. From r²SCAN, shallow filled d levels left gaps too narrow, by 1.4 eV in CuCl and 0.5 in ZnO, probably partly because our basis is incomplete. Our DFT code calculates the quasiparticle levels. Our own scripts extrapolate them in plane waves and k-points, interpolate the corrections onto the crystal's denser bands, and for heavy atoms may estimate spin–orbit coupling from its effect in r²SCAN."}, "caution": "Some of these results are doubtful; see the notes after them.", "values": {"band_gap_by_G₀W₀_from_r²SCAN_in_eV": 9.23, "least_direct_gap_by_G₀W₀_from_r²SCAN_in_eV": 9.29, "excess_of_the_least_direct_gap_over_the_band_gap_by_G₀W₀_from_r²SCAN_in_eV": 0.06}, "structure": {"origin_choice": 2, "cell": {"a": 6.904, "c": 6.025}, "sites": [["Y", "4a", 0, 0.75, 0.125], ["P", "4b", 0, 0.25, 0.375], ["O", "16h", 0, 0.0754, 0.2157]], "relaxed_in": "r²SCAN", "starting_structure": "a measured one from the Crystallography Open Database"}, "notes_on_the_results": {"notes": ["VASP repeated G₀W₀ from r²SCAN on the ground state's structure, with its own PAW files, on 32 k-points. A band edge lies off that mesh, so the two codes are taken to differ there as they do on it. VASP also repeated the runs that extrapolate the basis, up to a cutoff of 165 eV in the screening, on a coarse mesh. The corrections for finer meshes and higher cutoffs are our DFT code's.", "Band gap by G₀W₀: 9.23 eV with VASP's runs in place of those of our DFT code, against 9.26 from our DFT code alone. The least direct gap is 9.29 eV, against 9.29.", "G₀W₀ was repeated only on a coarser k-mesh and with the smaller bases, with no estimate of the repeat's own error. The corrections for finer meshes and for the largest basis are our DFT code's in both results, and are unchecked."]}, "run_times": {"this_calculation": ["VASP, G₀W₀@r²SCAN quasiparticle energies with their ground state, 4 runs (12 atoms): from 2.1 min (4 k-points, 384 bands, 105 eV screening cutoff) to 16 min (32 k-points, 368 bands, 100 eV screening cutoff) on 16 vCPUs, summing to 28 min."]}}